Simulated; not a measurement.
{"formula": "CuAl2O4", "space_group": "Cm", "property": "relaxed structure and formation energy", "method": {"name": "r²SCAN", "program": "dft", "known_error": "On oxides and halides in our tests, it missed measured formation enthalpies by 0.07 eV per atom and volumes by 1% on average. Its competing phases and elements may have used any of our builds. Put on one zero, their energies agreed within 0.13 meV per atom in nine of ten, but about one magnetic run in fifty ended in another state."}, "notes": ["A learned potential took the relaxation's first steps, and DFT finished it. No distortion of lower symmetry was looked for, except any that an order of spins or orbitals brings, so the crystal may be unstable against one.", "The hull is built from a list of measured and predicted phases of these elements, in the same method. Most of those were relaxed by a learned potential and then loosely by DFT, which in a few left the potential's cell as it was.", "In our tests the cohesive energies of 22 transition metals missed by 0.4 eV per atom on average, and a compound carries its elements' errors in proportion.", "The states at the Fermi level are averaged over about 0.1 eV.", "A label such as Cu1 counts that element's sites, in the structure's order.", "The formation energy is relative to fcc Cu, fcc Al and O₂ molecules.", "The relaxed crystal is itself among the listed phases, one from the Materials Project.", "Without a U, r²SCAN can turn an insulating oxide or halide with moments into a metal.", "r²SCAN can give a metal moments that are too large, or that the real one lacks, and can choose the wrong order."], "caution": "Some of these results are doubtful; see the notes after them.", "structure": {"cell": {"a": 9.82, "b": 5.713, "c": 19.065, "beta": 101.09}, "sites": [["Cu", "2a", 0, 0, 0], ["Cu", "2a", 0.0375, 0, 0.594], ["Cu", "2a", 0.2116, 0, 0.1581], ["Cu", "2a", 0.277, 0, 0.3401], ["Cu", "2a", 0.3809, 0, 0.6226], ["Cu", "2a", 0.4657, 0, 0.9015], ["Cu", "2a", 0.6222, 0, 0.3713], ["Cu", "2a", 0.8025, 0, 0.8515], ["Al", "2a", 0.1332, 0, 0.8752], ["Al", "2a", 0.2598, 0, 0.7514], ["Al", "2a", 0.5001, 0, 0.4995], ["Al", "2a", 0.5234, 0, 0.0949], ["Al", "2a", 0.7283, 0, 0.6567], ["Al", "2a", 0.7444, 0, 0.2497], ["Al", "2a", 0.8697, 0, 0.1285], ["Al", "2a", 0.9701, 0, 0.4098], ["Al", "4b", 0.2542, 0.2459, 0.4994], ["Al", "4b", 0.2466, 0.2462, 1.0014], ["Al", "4b", 0.494, 0.25, 0.25], ["Al", "4b", 0.5132, 0.2516, 0.7501], ["O", "2a", 0.0382, 0, 0.1956], ["O", "2a", 0.0766, 0, 0.6993], ["O", "2a", 0.1907, 0, 0.0546], ["O", "2a", 0.2034, 0, 0.5543], ["O", "2a", 0.3013, 0, 0.9459], ["O", "2a", 0.316, 0, 0.4462], ["O", "2a", 0.447, 0, 0.7967], ["O", "2a", 0.4446, 0, 0.3018], ["O", "2a", 0.5717, 0, 0.6925], ["O", "2a", 0.5569, 0, 0.1905], ["O", "2a", 0.691, 0, 0.5569], ["O", "2a", 0.6883, 0, 0.0635], ["O", "2a", 0.8104, 0, 0.4445], ["O", "2a", 0.8021, 0, 0.9533], ["O", "2a", 0.9339, 0, 0.3125], ["O", "2a", 0.9628, 0, 0.807], ["O", "4b", 0.0685, 0.2597, 0.4438], ["O", "4b", 0.0752, 0.2248, 0.9377], ["O", "4b", 0.1728, 0.2748, 0.3029], ["O", "4b", 0.1908, 0.2188, 0.8113], ["O", "4b", 0.3251, 0.2441, 0.692], ["O", "4b", 0.3172, 0.2847, 0.1932], ["O", "4b", 0.4224, 0.2603, 0.0678], ["O", "4b", 0.4329, 0.2269, 0.5551]], "relaxed_in": "r²SCAN", "before_relaxation": {"source": "a calculated one from the Materials Project", "space_group": "Cm", "cell": {"a": 9.958, "b": 5.751, "c": 19.24, "beta": 100.42}, "sites": [["Cu", "2a", 0, 0, 0], ["Cu", "2a", 0.0277, 0, 0.5935], ["Cu", "2a", 0.2133, 0, 0.1564], ["Cu", "2a", 0.2764, 0, 0.34], ["Cu", "2a", 0.3703, 0, 0.622], ["Cu", "2a", 0.4647, 0, 0.9027], ["Cu", "2a", 0.6193, 0, 0.3704], ["Cu", "2a", 0.7786, 0, 0.8463], ["Al", "2a", 0.1225, 0, 0.8741], ["Al", "2a", 0.2448, 0, 0.749], ["Al", "2a", 0.4928, 0, 0.4986], ["Al", "2a", 0.5241, 0, 0.094], ["Al", "2a", 0.7141, 0, 0.6558], ["Al", "2a", 0.745, 0, 0.2489], ["Al", "2a", 0.8699, 0, 0.127], ["Al", "2a", 0.965, 0, 0.409], ["Al", "4b", 0.2466, 0.2462, 0.4986], ["Al", "4b", 0.2467, 0.2467, 0.9995], ["Al", "4b", 0.4948, 0.2504, 0.2488], ["Al", "4b", 0.4966, 0.2523, 0.7493], ["O", "2a", 0.0375, 0, 0.1931], ["O", "2a", 0.0613, 0, 0.6977], ["O", "2a", 0.1867, 0, 0.0526], ["O", "2a", 0.1947, 0, 0.5533], ["O", "2a", 0.2939, 0, 0.9416], ["O", "2a", 0.3102, 0, 0.4453], ["O", "2a", 0.4288, 0, 0.795], ["O", "2a", 0.4443, 0, 0.3006], ["O", "2a", 0.5574, 0, 0.6915], ["O", "2a", 0.5586, 0, 0.1893], ["O", "2a", 0.6816, 0, 0.5562], ["O", "2a", 0.689, 0, 0.0629], ["O", "2a", 0.8045, 0, 0.4436], ["O", "2a", 0.8079, 0, 0.9531], ["O", "2a", 0.9329, 0, 0.3118], ["O", "2a", 0.9522, 0, 0.8085], ["O", "4b", 0.0626, 0.2589, 0.4435], ["O", "4b", 0.0755, 0.2311, 0.9376], ["O", "4b", 0.172, 0.2729, 0.3012], ["O", "4b", 0.174, 0.2202, 0.8084], ["O", "4b", 0.3107, 0.2461, 0.6914], ["O", "4b", 0.3192, 0.2836, 0.1926], ["O", "4b", 0.4202, 0.2562, 0.0665], ["O", "4b", 0.4238, 0.2284, 0.5535]]}}, "values": {"formation_energy_eV_per_atom": -2.518, "energy_above_hull_meV_per_atom": 65, "cohesive_energy_eV_per_atom": 5.72, "band_gap_eV": 0.0, "states_at_fermi_level_per_eV_per_atom": 0.2, "unenhanced_sommerfeld_coefficient_mJ_per_K2_per_mol_of_atoms": 0.46, "density_g_per_cm3": 4.59, "volume_Å3_per_atom": 9.37, "magnetic_order": "ferromagnetic", "kind_of_order_is_decided_in_this_method": false, "net_moment_μB_per_formula_unit": 1.0, "dimensions_of_bonding": 3, "is_polar": true, "nearest_neighbours_Å": {"Al–O": 1.79, "Cu–O": 1.92}, "neighbours": {"Cu1, Cu5 and Cu7": "6 O at 1.96 to 2.12 Å [CuO₆ octahedron, angles 80 to 100°]", "Cu2, Cu3, Cu4 and Cu6": "4 O at 1.92 to 1.99 Å [CuO₄ tetrahedron, angles 106 to 121°]", "Cu8": "4 O (1 at 1.93, 1 at 1.94 and 2 at 2.01 Å) [CuO₄ tetrahedron, angles 105 to 127°]", "Al1, Al2, Al3, Al6, Al7, Al9, Al10, Al11 and Al12": "6 O at 1.85 to 2.02 Å [AlO₆ octahedron, angles 82 to 99°]", "Al4, Al5 and Al8": "4 O at 1.79 to 1.87 Å [AlO₄ tetrahedron, angles 106 to 112°]", "O1, O2, O6, O7, O13, O17, O22 and O23": "3 Al at 1.81 to 1.94 Å and 1 Cu at 1.97 to 2.12 Å", "O3, O4, O8, O14, O18, O19 and O24": "2 Al at 1.85 to 1.91 Å and 2 Cu at 1.92 to 1.99 Å", "O5, O9, O16, O20 and O21": "3 Al at 1.80 to 1.98 Å and 1 Cu at 1.93 to 2.08 Å", "O10, O11 and O12": "4 Al at 1.79 to 2.02 Å", "O15": "4 Al (1 at 1.82, 1 at 2.01 and 2 at 2.02 Å)"}, "shortest_distances_of_other_pairs_Å": {"Al–Al": 2.79, "Cu–Al": 2.8, "Cu–Cu": 3.11}, "lowest_mixture_of_other_formulas": [{"formula": "Al2O3", "space_group": "R-3c", "share_of_atoms": 0.714, "formation_energy_eV_per_atom": -3.308, "structure_is_from": "the Materials Project"}, {"formula": "CuO", "space_group": "C2/c", "share_of_atoms": 0.286, "formation_energy_eV_per_atom": -0.771, "structure_is_from": "the Materials Project"}], "energy_above_that_mixture_meV_per_atom": 65}, "measured": ["Measured on CuAl2O4 (spinel, Fd-3m): density 4.6 g/cm³ (X-ray density).", "Measured on CuAl2O4 (spinel, Fd-3m): density 4.625 g/cm³ (X-ray density).", "Measured on CuAl2O4 (Fd-3m): formation enthalpy -1824 kJ/mol, or -2.701 eV/atom (powder, DSC of the reaction with CO).", "Measured on CuAl2O4 (Fd-3m): formation enthalpy -1824 kJ/mol (powder, DSC of the reaction with CO).", "Measured on Al2CuO4 (Fd-3m): volume 9.33 Å³/atom (diffraction).", "Measured on Al2CuO4 (Fd-3m): volume 9.40 Å³/atom (diffraction)."], "notes_on_the_results": {"notes": ["Through its 4 to 6 O, each Cu shares edges with 0 to 6 Al, and corners with 1 to 4 Cu (Cu–O–Cu 105 to 119°) and 2 to 11 Al. Through its 4 to 6 O, each Al shares edges with 0 to 2 Cu and 0 to 5 Al, and corners with 2 to 6 Cu and 0 to 10 Al (Al–O–Al 122 to 128°).", "Another structure of this formula, one from the Materials Project in space group P3m1, lies 3 meV per atom above the crystal, which counts as a tie, and has nearly the same volume.", "Another structure of this formula, one from the Materials Project in space group Fd-3m, lies 10 meV per atom above the crystal.", "The magnetic order is undecided, since the lowest states are too close to rank with confidence.", "Its Fermi level lies about 0.9 eV below a gap of about 2.3 eV, with 8 holes between them for every 56 atoms."]}, "run_times": {"relaxation_and_ground_state": ["The learned potential PET-MAD, first guess at the structure, which DFT may not use (56 atoms): 18 s on 4 vCPUs (Intel Xeon).", "r²SCAN single point, 61 runs: from 35 s (56 atoms, 64 k-points, light settings) to 11 min (112 atoms, 100 k-points, spin-polarised) on 16 vCPUs, summing to 2.5 h.", "r²SCAN relaxation, 4 runs (spin-polarised): from 2.2 min (56 atoms, 100 k-points, 7 steps) to 8.4 min (112 atoms, 49 k-points, 7 steps) on 16 vCPUs, summing to 21 min.", "r²SCAN single point, 3 runs (56 atoms, 64 k-points, spin-polarised, light settings): 3.3 to 8.5 min each on 16 vCPUs (Intel Xeon), summing to 19 min.", "r²SCAN single point with band energies, 2 runs (56 atoms, 200 k-points, spin-polarised): 2.3 min (bands at 5 k-points) and 10 min (bands at 141 k-points) on 16 vCPUs.", "Together these used 53 vCPU-hours."]}}